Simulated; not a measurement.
{"material": "Rh on β-Ga₂O₃(100)", "family": "contacts to zinc oxide and gallium oxide", "design": {"semiconductor": "beta-Ga2O3", "face": "(100)", "contact": "Rh"}, "name": "Rh on β-Ga₂O₃(100)", "semiconductor": "beta-Ga2O3", "semiconductor_face": "(100)", "contact": "Rh", "contact_structure": "fcc", "contact_space_group": "Fm-3m", "spin": "none, so any magnetic order is left out", "terminating_element": null, "segregated_element": null, "method": "Periodic cells of alternating semiconductor and contact, each with two interfaces and its own orientation of the contact, which takes the strain. The learned potential PET-MAD chose each cell's endings and arrangement. The DFT code then relaxed all but the semiconductor's middle in r²SCAN (PAW, 480 eV). A barrier joins r²SCAN's Fermi level to the bulk's HSE06 band edges through the electrostatic potential in that middle. It and the interface energy are means of the cell's two interfaces. The interface energy is against the bulk semiconductor and the strained contact, whose strain energy is the learned potential's, at the chemical potentials given, and against the pure element for any added atoms. A relaxation has settled once its forces are under 0.12 eV/Å and the next step promises under 0.03 eV, or once they are under 0.35 eV/Å and two steps have gained under 0.03 eV.", "check_against_measurements": {"summary": "This method failed its comparison with measurements on such contacts. Against published electron barriers of 28 contacts on ZnO and β-Ga₂O₃, it was 0.57 eV off (root mean square), and 0.28 eV too low on average. The difference between two contacts was 0.75 eV off, which is worse than the 0.25 eV of predicting none, as it makes barriers vary with the metal far more than measured ones do. Compounds and interface energies are unchecked. That comparison came before the search was made to favour stoichiometric faces, and a rerun of most of its cases was still worse than predicting none. The calculated gaps of ZnO and β-Ga₂O₃ are only 2.50 and 4.19 eV, against a measured 3.35 (as quoted in Allen's thesis, University of Canterbury, 2008) and 4.88 (as quoted by Mock et al., Physical Review B 96, 245205, 2017), so hole barriers are probably too low. So these values are this method's, and aren't known to be a real contact's.", "properties": {}}, "notes": ["every interface is clean and at 0 K; the search lets the outer 3 to 4 Å of each crystal mix, which for a reactive metal can take up most or all of the contact, as that may be only 11 Å thick", "the search is short and can miss the lowest arrangement, and the barriers have no image lowering or band bending", "the k-mesh is shifted to leave out the zone's centre, so states at a band's very edge aren't sampled; a negative barrier means that the Fermi level lies in the band, and its size is rough"], "caution": "Some of these results are doubtful; see the notes after them.", "electron_barrier_eV": 0.66, "hole_barrier_eV": 3.52, "hse06_band_gap_eV": 4.19, "interface_energy_J_per_m2": 2.53, "values_are": "means over the cells", "cells_without_a_result": 0, "barrier_standard_error_eV": 0.23, "barrier_standard_error_is": "from these cells' scatter", "chemical_potentials_against_the_elements_eV": {"Ga": -2.61, "O": -1.74, "Rh": 0.0}, "cells": [{"contact_face": "(100)", "contact_strains_percent": [1.1, -3.3], "area_angstrom2": 35.3, "formula": "Ga30O48Rh37", "electron_barrier_eV": 0.89, "hole_barrier_eV": 3.29, "interface_energy_J_per_m2": 2.44, "k_mesh": [6, 4, 1], "largest_force_eV_per_angstrom": 0.104, "relaxation_settled": true, "thickest_mixed_layer_angstrom": 0.1, "contact_atoms": 37, "contact_atoms_over_3.6_angstrom_from_the_semiconductors": 25, "structure_from_the_learned_potential": {"lattice_angstrom": [[0.0, 5.808, 0.0], [-6.077, 0.0, 0.0], [-0.994, -2.702, 37.99]], "species": ["Rh", "Rh", "Rh", "Rh", "Rh", "Rh", "Rh", "Rh", "Rh", "Rh", "O", "O", "O", "O", "Rh", "Ga", "Ga", "Ga", "O", "O", "O", "O", "Ga", "Ga", "Ga", "Ga", "O", "O", "O", "O", "O", "O", "O", "O", "Ga", "Ga", "Ga", "Ga", "O", "O", "O", "O", "Ga", "Ga", "Ga", "Ga", "O", "O", "O", "O", "O", "O", "O", "O", "Ga", "Ga", "Ga", "Ga", "O", "O", "O", "O", "Ga", "Ga", "Ga", "Ga", "O", "O", "O", "O", "O", "O", "O", "O", "Ga", "Ga", "Ga", "Ga", "O", "O", "O", "O", "Ga", "Ga", "Ga", "Rh", "O", "O", "O", "O", "Rh", "Rh", "Rh", "Rh", "Rh", "Rh", "Rh", "Rh", "Rh", "Rh", "Rh", "Rh", "Rh", "Rh", "Rh", "Rh", "Rh", "Rh", "Rh", "Rh", "Rh", "Rh", "Rh", "Rh", "Rh"], "cartesian_positions_angstrom": [[-6.033, 0.078, -15.155], [-3.612, 1.196, -15.154], [-1.128, 2.4, -15.144], [-2.368, 4.771, -15.15], [-4.856, 3.57, -15.143], [-3.0, 2.979, -13.438], [-4.198, 5.275, -13.235], [-5.391, 1.814, -13.237], [-0.607, 4.16, -13.23], [-1.771, 0.701, -13.218], [-1.492, 1.545, -11.113], [-4.637, 1.628, -11.083], [-1.428, 4.235, -11.056], [-4.578, 4.311, -11.077], [-3.033, 2.932, -11.029], [-6.07, 2.935, -10.814], [-1.522, 0.009, -10.041], [-4.555, 0.054, -10.042], [-3.037, 0.051, -9.036], [0.0, 0.065, -9.027], [-0.0, 2.907, -8.918], [-3.038, 2.894, -8.874], [-4.548, 2.933, -7.851], [-1.528, 2.93, -7.85], [-3.039, 5.751, -7.041], [-6.076, 5.758, -7.037], [-4.563, 4.553, -7.004], [-1.514, 4.553, -7.009], [-4.564, 1.34, -6.894], [-1.512, 1.338, -6.892], [-3.038, 0.153, -5.064], [0.0, 0.154, -5.058], [-3.038, 2.77, -4.931], [0.0, 2.77, -4.931], [-1.519, 1.561, -4.864], [-4.557, 1.561, -4.864], [-3.038, 4.38, -4.054], [0.0, 4.38, -4.054], [-1.519, 4.423, -3.02], [-4.557, 4.423, -3.02], [-1.519, 1.426, -2.931], [-4.557, 1.426, -2.931], [0.0, 1.469, -1.897], [-3.038, 1.469, -1.897], [-1.519, 4.288, -1.087], [-4.557, 4.288, -1.087], [0.0, 3.079, -1.02], [-3.038, 3.079, -1.02], [0.0, 5.69, -0.913], [-3.038, 5.69, -0.913], [-1.519, 4.504, 0.913], [-4.557, 4.504, 0.913], [-1.519, 1.308, 1.02], [-4.557, 1.308, 1.02], [0.0, 0.099, 1.087], [-3.038, 0.099, 1.087], [-1.519, 2.918, 1.897], [-4.557, 2.918, 1.897], [0.0, 2.961, 2.931], [-3.038, 2.961, 2.931], [0.0, 5.772, 3.02], [-3.038, 5.772, 3.02], [-4.557, 0.006, 4.054], [-1.519, 0.006, 4.054], [0.0, 2.826, 4.864], [-3.038, 2.826, 4.864], [-4.557, 1.616, 4.931], [-1.519, 1.616, 4.931], [-4.557, 4.232, 5.058], [-1.519, 4.234, 5.065], [-6.07, 3.047, 6.894], [-3.044, 3.048, 6.894], [-6.071, 5.642, 7.003], [-3.044, 5.642, 7.011], [-4.558, 4.438, 7.037], [-1.519, 4.445, 7.04], [-0.007, 1.454, 7.85], [-3.028, 1.458, 7.853], [-1.516, 1.493, 8.873], [-4.557, 1.479, 8.92], [-4.556, 4.323, 9.027], [-1.518, 4.334, 9.034], [-3.033, 4.378, 10.041], [-0.002, 4.328, 10.042], [-4.56, 1.454, 10.816], [-1.523, 1.453, 11.027], [-3.128, 0.152, 11.053], [-5.995, 2.755, 11.084], [-6.057, 0.069, 11.084], [-3.062, 2.841, 11.109], [-0.339, 4.966, 13.22], [-2.766, 3.728, 13.213], [-5.232, 2.616, 13.232], [-3.943, 0.271, 13.235], [-1.549, 1.444, 13.432], [-3.416, 2.028, 15.141], [-2.177, 5.462, 15.145], [-5.767, 0.858, 15.141], [-0.933, 3.231, 15.15], [-4.592, 4.346, 15.154], [-5.211, 2.604, 17.066], [-3.973, 0.285, 17.064], [-2.775, 3.755, 17.066], [-1.552, 1.445, 17.076], [-0.337, 4.939, 17.064], [-5.808, 0.863, 18.993], [-4.589, 4.347, 18.991], [-3.384, 2.023, 18.994], [-2.156, 5.512, 18.993], [-0.951, 3.188, 18.996], [-0.33, 4.93, 20.921], [-5.204, 2.595, 20.923], [-3.99, 0.281, 20.911], [-2.766, 3.78, 20.921], [-1.568, 1.442, 20.924]]}, "structure_relaxed_in_r2scan": {"lattice_angstrom": [[0.0, 5.808, 0.0], [-6.077, 0.0, 0.0], [-0.965, -2.674, 37.973]], "species": ["Rh", "Rh", "Rh", "Rh", "Rh", "Rh", "Rh", "Rh", "Rh", "Rh", "O", "O", "O", "O", "Rh", "Ga", "Ga", "Ga", "O", "O", "O", "O", "Ga", "Ga", "Ga", "Ga", "O", "O", "O", "O", "O", "O", "O", "O", "Ga", "Ga", "Ga", "Ga", "O", "O", "O", "O", "Ga", "Ga", "Ga", "Ga", "O", "O", "O", "O", "O", "O", "O", "O", "Ga", "Ga", "Ga", "Ga", "O", "O", "O", "O", "Ga", "Ga", "Ga", "Ga", "O", "O", "O", "O", "O", "O", "O", "O", "Ga", "Ga", "Ga", "Ga", "O", "O", "O", "O", "Ga", "Ga", "Ga", "Rh", "O", "O", "O", "O", "Rh", "Rh", "Rh", "Rh", "Rh", "Rh", "Rh", "Rh", "Rh", "Rh", "Rh", "Rh", "Rh", "Rh", "Rh", "Rh", "Rh", "Rh", "Rh", "Rh", "Rh", "Rh", "Rh", "Rh", "Rh"], "cartesian_positions_angstrom": [[-6.054, 0.053, -15.165], [-3.634, 1.178, -15.141], [-1.152, 2.375, -15.151], [-2.396, 4.737, -15.137], [-4.875, 3.536, -15.147], [-3.013, 2.956, -13.422], [-4.214, 5.237, -13.241], [-5.426, 1.79, -13.257], [-0.606, 4.118, -13.268], [-1.811, 0.673, -13.22], [-1.501, 1.545, -11.086], [-4.642, 1.644, -11.042], [-1.43, 4.238, -11.009], [-4.573, 4.336, -11.066], [-3.035, 2.942, -10.992], [-6.073, 2.946, -10.836], [-1.519, 0.015, -10.023], [-4.556, 0.07, -10.028], [-3.039, 0.054, -9.001], [0.002, 0.063, -8.992], [0.002, 2.917, -8.906], [-3.039, 2.903, -8.835], [-4.555, 2.94, -7.848], [-1.52, 2.938, -7.851], [-3.039, 5.75, -7.044], [-6.076, 5.76, -7.036], [-4.566, 4.552, -6.963], [-1.511, 4.553, -6.97], [-4.567, 1.343, -6.868], [-1.51, 1.343, -6.868], [-3.037, 0.161, -5.039], [0.001, 0.164, -5.028], [-3.038, 2.77, -4.931], [0.0, 2.77, -4.931], [-1.519, 1.561, -4.864], [-4.557, 1.561, -4.864], [-3.038, 4.38, -4.054], [0.0, 4.38, -4.054], [-1.519, 4.423, -3.02], [-4.557, 4.423, -3.02], [-1.519, 1.426, -2.931], [-4.557, 1.426, -2.931], [0.0, 1.469, -1.897], [-3.038, 1.469, -1.897], [-1.519, 4.288, -1.087], [-4.557, 4.288, -1.087], [0.0, 3.079, -1.02], [-3.038, 3.079, -1.02], [0.0, 5.69, -0.913], [-3.038, 5.69, -0.913], [-1.519, 4.504, 0.913], [-4.557, 4.504, 0.913], [-1.519, 1.308, 1.02], [-4.557, 1.308, 1.02], [0.0, 0.099, 1.087], [-3.038, 0.099, 1.087], [-1.519, 2.918, 1.897], [-4.557, 2.918, 1.897], [0.0, 2.961, 2.931], [-3.038, 2.961, 2.931], [0.0, 5.772, 3.02], [-3.038, 5.772, 3.02], [-4.557, 0.006, 4.054], [-1.519, 0.006, 4.054], [0.0, 2.826, 4.864], [-3.038, 2.826, 4.864], [-4.557, 1.616, 4.931], [-1.519, 1.616, 4.931], [-4.558, 4.223, 5.028], [-1.52, 4.226, 5.039], [-6.068, 3.047, 6.868], [-3.048, 3.047, 6.868], [-6.069, 5.646, 6.963], [-3.047, 5.645, 6.969], [-4.558, 4.438, 7.037], [-1.52, 4.448, 7.044], [-0.003, 1.45, 7.848], [-3.038, 1.452, 7.851], [-1.52, 1.488, 8.836], [-4.56, 1.476, 8.906], [-4.56, 4.33, 8.993], [-1.52, 4.338, 9.002], [-3.04, 4.38, 10.024], [-0.002, 4.325, 10.028], [-4.562, 1.449, 10.837], [-1.524, 1.454, 10.993], [-3.129, 0.157, 11.011], [-5.993, 2.751, 11.042], [-6.062, 0.059, 11.067], [-3.057, 2.851, 11.088], [-0.346, 4.969, 13.241], [-2.749, 3.724, 13.222], [-5.208, 2.607, 13.259], [-3.952, 0.28, 13.269], [-1.545, 1.444, 13.423], [-3.407, 2.023, 15.152], [-2.163, 5.471, 15.138], [-5.761, 0.863, 15.148], [-0.925, 3.223, 15.141], [-4.582, 4.347, 15.166], [-5.196, 2.608, 17.067], [-3.974, 0.279, 17.074], [-2.763, 3.759, 17.062], [-1.54, 1.444, 17.044], [-0.333, 4.933, 17.058], [-5.8, 0.862, 18.987], [-4.579, 4.35, 18.996], [-3.378, 2.018, 18.991], [-2.147, 5.515, 18.983], [-0.945, 3.182, 18.978], [-0.328, 4.925, 20.907], [-5.191, 2.6, 20.916], [-3.984, 0.281, 20.93], [-2.761, 3.774, 20.912], [-1.55, 1.446, 20.9]]}}, {"contact_face": "(110)", "contact_strains_percent": [4.3, -0.6], "area_angstrom2": 52.9, "formula": "Ga48O72Rh50", "electron_barrier_eV": 0.43, "hole_barrier_eV": 3.75, "interface_energy_J_per_m2": 2.62, "k_mesh": [4, 4, 1], "largest_force_eV_per_angstrom": 0.084, "relaxation_settled": true, "thickest_mixed_layer_angstrom": 0.0, "contact_atoms": 50, "contact_atoms_over_3.6_angstrom_from_the_semiconductors": 34, "structure_from_the_learned_potential": {"lattice_angstrom": [[3.038, 5.808, 0.0], [-6.077, 5.808, 0.0], [2.48, -0.308, 38.091]], "species": ["Rh", "Rh", "Rh", "Rh", "Rh", "Rh", "Rh", "Rh", "Rh", "Rh", "Rh", "Rh", "Rh", "Rh", "Rh", "O", "O", "O", "O", "O", "O", "Ga", "Ga", "Ga", "Ga", "Ga", "Ga", "O", "O", "O", "O", "O", "O", "Ga", "Ga", "Ga", "Ga", "Ga", "Ga", "O", "O", "O", "O", "O", "O", "O", "O", "O", "O", "O", "O", "Ga", "Ga", "Ga", "Ga", "Ga", "Ga", "O", "O", "O", "O", "O", "O", "Ga", "Ga", "Ga", "Ga", "Ga", "Ga", "O", "O", "O", "O", "O", "O", "O", "O", "O", "O", "O", "O", "Ga", "Ga", "Ga", "Ga", "Ga", "Ga", "O", "O", "O", "O", "O", "O", "Ga", "Ga", "Ga", "Ga", "Ga", "Ga", "O", "O", "O", "O", "O", "O", "O", "O", "O", "O", "O", "O", "Ga", "Ga", "Ga", "Ga", "Ga", "Ga", "O", "O", "O", "O", "O", "O", "Ga", "Ga", "Ga", "Ga", "Ga", "Ga", "O", "O", "O", "O", "O", "O", "Rh", "Rh", "Rh", "Rh", "Rh", "Rh", "Rh", "Rh", "Rh", "Rh", "Rh", "Rh", "Rh", "Rh", "Rh", "Rh", "Rh", "Rh", "Rh", "Rh", "Rh", "Rh", "Rh", "Rh", "Rh", "Rh", "Rh", "Rh", "Rh", "Rh", "Rh", "Rh", "Rh", "Rh", "Rh"], "cartesian_positions_angstrom": [[-2.998, 5.717, -15.741], [-0.55, 6.871, -15.694], [1.247, 3.392, -15.68], [-2.406, 10.37, -15.683], [-1.162, 2.233, -15.68], [-0.872, 4.546, -14.383], [-5.124, 6.893, -14.39], [-2.701, 8.031, -14.384], [1.558, 5.713, -14.365], [-3.291, 3.395, -14.374], [-2.991, 5.705, -13.194], [-0.666, 6.904, -13.155], [-2.278, 10.332, -13.147], [-1.234, 2.178, -13.151], [1.315, 3.463, -13.14], [-1.456, 7.446, -11.04], [-1.55, 10.024, -10.982], [-1.521, 1.65, -10.971], [-4.528, 7.442, -10.961], [-1.56, 4.224, -10.942], [1.507, 4.212, -10.948], [-3.048, 8.694, -10.832], [-0.005, 2.934, -10.824], [-3.03, 2.969, -10.782], [-1.514, 5.84, -10.034], [1.519, 5.837, -10.048], [-4.556, 5.846, -10.028], [-0.006, 0.048, -9.02], [0.007, 5.875, -9.018], [-3.033, 5.865, -9.012], [-3.024, 8.7, -8.915], [-0.004, 2.904, -8.908], [-3.05, 2.909, -8.886], [1.523, 2.927, -7.864], [-1.516, 2.934, -7.844], [-1.527, 8.739, -7.829], [0.004, 5.749, -7.041], [-3.042, 11.561, -7.041], [-3.039, 5.753, -7.038], [1.521, 4.541, -7.011], [-1.517, 4.55, -7.003], [-4.56, 4.552, -7.0], [-4.557, 7.152, -6.902], [1.52, 7.15, -6.897], [-1.521, 7.147, -6.891], [-3.039, 5.961, -5.066], [0.0, 0.153, -5.067], [0.003, 5.959, -5.067], [-3.038, 8.578, -4.931], [0.0, 2.77, -4.931], [0.0, 8.578, -4.931], [-1.519, 7.369, -4.864], [-4.557, 7.369, -4.864], [-1.519, 1.561, -4.864], [-3.038, 4.38, -4.054], [-3.038, 10.188, -4.054], [0.0, 4.38, -4.054], [-1.519, 4.423, -3.02], [-4.557, 4.423, -3.02], [1.519, 4.423, -3.02], [-1.519, 7.234, -2.931], [-4.557, 7.234, -2.931], [1.519, 7.234, -2.931], [0.0, 7.276, -1.897], [-3.038, 7.276, -1.897], [0.0, 1.469, -1.897], [-1.519, 4.288, -1.087], [-1.519, 10.096, -1.087], [1.519, 4.288, -1.087], [0.0, 3.079, -1.02], [-3.038, 3.079, -1.02], [-3.038, 8.886, -1.02], [0.0, 5.69, -0.913], [-3.038, 5.69, -0.913], [-3.038, 11.498, -0.913], [-1.519, 4.504, 0.913], [-4.557, 4.504, 0.913], [1.519, 4.504, 0.913], [-1.519, 7.116, 1.02], [-4.557, 7.116, 1.02], [1.519, 7.116, 1.02], [0.0, 5.907, 1.087], [-3.038, 5.907, 1.087], [0.0, 0.099, 1.087], [-1.519, 2.918, 1.897], [-1.519, 8.726, 1.897], [1.519, 2.918, 1.897], [0.0, 2.961, 2.931], [-3.038, 2.961, 2.931], [-3.038, 8.769, 2.931], [0.0, 5.772, 3.02], [-3.038, 5.772, 3.02], [-3.038, 11.58, 3.02], [1.519, 5.814, 4.054], [-1.519, 5.814, 4.054], [-4.557, 5.814, 4.054], [0.0, 2.826, 4.864], [0.0, 8.634, 4.864], [-3.038, 8.634, 4.864], [-4.557, 7.424, 4.931], [-1.519, 1.616, 4.931], [-1.519, 7.424, 4.931], [1.518, 4.234, 5.066], [-1.52, 4.234, 5.068], [-1.516, 10.04, 5.066], [-0.001, 3.048, 6.894], [-3.037, 8.855, 6.896], [-3.036, 3.04, 6.902], [-3.037, 11.452, 6.997], [-3.039, 5.648, 7.007], [-0.002, 5.648, 7.019], [1.518, 4.445, 7.038], [-1.523, 4.444, 7.041], [-4.555, 4.441, 7.04], [-0.003, 1.455, 7.829], [-3.035, 7.268, 7.845], [0.003, 7.265, 7.865], [-4.567, 7.294, 8.889], [-1.524, 7.298, 8.909], [1.535, 7.278, 8.91], [1.526, 4.327, 9.012], [-1.528, 4.318, 9.019], [-1.514, 10.146, 9.02], [0.0, 4.358, 10.025], [-3.039, 4.356, 10.051], [-3.034, 10.16, 10.038], [-4.549, 7.303, 10.788], [-1.519, 7.273, 10.826], [1.51, 7.219, 10.824], [0.029, 5.969, 10.924], [-3.037, 5.987, 10.947], [-0.011, 8.548, 10.976], [-3.085, 8.559, 10.98], [-0.036, 2.738, 11.001], [0.06, 0.164, 11.012], [-0.16, 7.795, 13.138], [-2.71, 6.506, 13.147], [-0.719, 3.06, 13.149], [-5.181, 5.437, 13.153], [1.623, 4.227, 13.187], [-4.765, 7.734, 14.372], [-2.947, 4.239, 14.364], [1.9, 6.561, 14.38], [-0.517, 5.42, 14.375], [-2.341, 8.882, 14.39], [-2.629, 6.566, 15.673], [-0.835, 3.091, 15.681], [-0.222, 7.727, 15.676], [-5.057, 5.401, 15.688], [1.61, 4.247, 15.733], [-0.518, 5.407, 17.048], [-2.342, 8.892, 17.057], [1.916, 6.575, 17.053], [-2.947, 4.246, 17.045], [-4.774, 7.724, 17.053], [-0.213, 7.73, 18.392], [-5.073, 5.406, 18.4], [-0.824, 3.085, 18.398], [-2.646, 6.571, 18.4], [1.608, 4.245, 18.386], [-2.949, 4.245, 19.683], [-4.772, 7.732, 19.688], [-0.518, 5.409, 19.696], [-2.34, 8.891, 19.693], [1.916, 6.567, 19.69], [-2.645, 6.569, 21.035], [1.608, 4.247, 21.034], [-0.21, 7.738, 21.032], [-5.075, 5.407, 21.044], [-0.822, 3.079, 21.033]]}, "structure_relaxed_in_r2scan": {"lattice_angstrom": [[3.038, 5.808, 0.0], [-6.077, 5.808, 0.0], [2.477, -0.322, 37.979]], "species": ["Rh", "Rh", "Rh", "Rh", "Rh", "Rh", "Rh", "Rh", "Rh", "Rh", "Rh", "Rh", "Rh", "Rh", "Rh", "O", "O", "O", "O", "O", "O", "Ga", "Ga", "Ga", "Ga", "Ga", "Ga", "O", "O", "O", "O", "O", "O", "Ga", "Ga", "Ga", "Ga", "Ga", "Ga", "O", "O", "O", "O", "O", "O", "O", "O", "O", "O", "O", "O", "Ga", "Ga", "Ga", "Ga", "Ga", "Ga", "O", "O", "O", "O", "O", "O", "Ga", "Ga", "Ga", "Ga", "Ga", "Ga", "O", "O", "O", "O", "O", "O", "O", "O", "O", "O", "O", "O", "Ga", "Ga", "Ga", "Ga", "Ga", "Ga", "O", "O", "O", "O", "O", "O", "Ga", "Ga", "Ga", "Ga", "Ga", "Ga", "O", "O", "O", "O", "O", "O", "O", "O", "O", "O", "O", "O", "Ga", "Ga", "Ga", "Ga", "Ga", "Ga", "O", "O", "O", "O", "O", "O", "Ga", "Ga", "Ga", "Ga", "Ga", "Ga", "O", "O", "O", "O", "O", "O", "Rh", "Rh", "Rh", "Rh", "Rh", "Rh", "Rh", "Rh", "Rh", "Rh", "Rh", "Rh", "Rh", "Rh", "Rh", "Rh", "Rh", "Rh", "Rh", "Rh", "Rh", "Rh", "Rh", "Rh", "Rh", "Rh", "Rh", "Rh", "Rh", "Rh", "Rh", "Rh", "Rh", "Rh", "Rh"], "cartesian_positions_angstrom": [[-3.002, 5.741, -15.722], [-0.564, 6.907, -15.662], [1.248, 3.426, -15.641], [-2.401, 10.39, -15.651], [-1.176, 2.257, -15.639], [-0.859, 4.572, -14.319], [-5.146, 6.922, -14.326], [-2.705, 8.057, -14.352], [1.558, 5.745, -14.336], [-3.298, 3.422, -14.346], [-2.992, 5.732, -13.175], [-0.692, 6.938, -13.105], [-2.272, 10.358, -13.094], [-1.252, 2.192, -13.082], [1.322, 3.507, -13.079], [-1.457, 7.439, -10.988], [-1.543, 10.027, -10.952], [-1.521, 1.641, -10.93], [-4.529, 7.444, -10.893], [-1.561, 4.216, -10.874], [1.5, 4.215, -10.919], [-3.048, 8.688, -10.849], [-0.004, 2.929, -10.823], [-3.027, 2.966, -10.782], [-1.515, 5.834, -10.001], [1.517, 5.831, -10.026], [-4.558, 5.843, -10.002], [-0.009, 0.033, -8.984], [0.009, 5.871, -8.978], [-3.036, 5.858, -8.969], [-3.019, 8.711, -8.897], [-0.005, 2.902, -8.881], [-3.051, 2.903, -8.862], [1.528, 2.925, -7.869], [-1.518, 2.933, -7.843], [-1.528, 8.74, -7.826], [0.005, 5.74, -7.036], [-3.042, 11.555, -7.037], [-3.039, 5.746, -7.03], [1.523, 4.53, -6.975], [-1.517, 4.54, -6.963], [-4.56, 4.542, -6.957], [-4.556, 7.151, -6.876], [1.519, 7.148, -6.87], [-1.52, 7.146, -6.864], [-3.04, 5.968, -5.037], [-0.001, 0.16, -5.04], [0.002, 5.966, -5.04], [-3.038, 8.578, -4.931], [0.0, 2.77, -4.931], [0.0, 8.578, -4.931], [-1.519, 7.369, -4.864], [-4.557, 7.369, -4.864], [-1.519, 1.561, -4.864], [-3.038, 4.38, -4.054], [-3.038, 10.188, -4.054], [0.0, 4.38, -4.054], [-1.519, 4.423, -3.02], [-4.557, 4.423, -3.02], [1.519, 4.423, -3.02], [-1.519, 7.234, -2.931], [-4.557, 7.234, -2.931], [1.519, 7.234, -2.931], [0.0, 7.276, -1.897], [-3.038, 7.276, -1.897], [0.0, 1.469, -1.897], [-1.519, 4.288, -1.087], [-1.519, 10.096, -1.087], [1.519, 4.288, -1.087], [0.0, 3.079, -1.02], [-3.038, 3.079, -1.02], [-3.038, 8.886, -1.02], [0.0, 5.69, -0.913], [-3.038, 5.69, -0.913], [-3.038, 11.498, -0.913], [-1.519, 4.504, 0.913], [-4.557, 4.504, 0.913], [1.519, 4.504, 0.913], [-1.519, 7.116, 1.02], [-4.557, 7.116, 1.02], [1.519, 7.116, 1.02], [0.0, 5.907, 1.087], [-3.038, 5.907, 1.087], [0.0, 0.099, 1.087], [-1.519, 2.918, 1.897], [-1.519, 8.726, 1.897], [1.519, 2.918, 1.897], [0.0, 2.961, 2.931], [-3.038, 2.961, 2.931], [-3.038, 8.769, 2.931], [0.0, 5.772, 3.02], [-3.038, 5.772, 3.02], [-3.038, 11.58, 3.02], [1.519, 5.814, 4.054], [-1.519, 5.814, 4.054], [-4.557, 5.814, 4.054], [0.0, 2.826, 4.864], [0.0, 8.634, 4.864], [-3.038, 8.634, 4.864], [-4.557, 7.424, 4.931], [-1.519, 1.616, 4.931], [-1.519, 7.424, 4.931], [1.518, 4.227, 5.039], [-1.519, 4.228, 5.041], [-1.516, 10.034, 5.04], [-0.002, 3.045, 6.867], [-3.036, 8.851, 6.869], [-3.035, 3.037, 6.878], [-3.036, 11.457, 6.957], [-3.038, 5.653, 6.966], [-0.0, 5.653, 6.983], [1.52, 4.447, 7.033], [-1.522, 4.446, 7.04], [-4.553, 4.442, 7.038], [-0.006, 1.45, 7.828], [-3.036, 7.263, 7.844], [0.008, 7.259, 7.874], [-4.568, 7.281, 8.865], [-1.525, 7.295, 8.885], [1.54, 7.281, 8.898], [1.527, 4.325, 8.972], [-1.529, 4.312, 8.985], [-1.509, 10.153, 8.985], [0.001, 4.352, 9.999], [-3.037, 4.348, 10.032], [-3.032, 10.151, 10.009], [-4.543, 7.296, 10.787], [-1.518, 7.265, 10.829], [1.513, 7.208, 10.848], [0.028, 5.97, 10.856], [-3.036, 5.975, 10.917], [-0.014, 8.549, 10.945], [-3.083, 8.551, 10.918], [-0.022, 2.738, 10.97], [0.065, 0.151, 10.976], [-0.152, 7.825, 13.08], [-2.729, 6.513, 13.09], [-0.709, 3.075, 13.106], [-5.205, 5.463, 13.11], [1.62, 4.25, 13.18], [-4.772, 7.751, 14.359], [-2.952, 4.255, 14.345], [1.898, 6.578, 14.355], [-0.54, 5.438, 14.316], [-2.328, 8.893, 14.34], [-2.647, 6.577, 15.645], [-0.836, 3.101, 15.662], [-0.223, 7.748, 15.648], [-5.076, 5.423, 15.667], [1.594, 4.263, 15.727], [-0.528, 5.425, 16.996], [-2.348, 8.907, 16.998], [1.907, 6.594, 17.009], [-2.958, 4.262, 17.001], [-4.773, 7.734, 17.012], [-0.218, 7.742, 18.347], [-5.072, 5.418, 18.365], [-0.838, 3.1, 18.36], [-2.642, 6.585, 18.356], [1.597, 4.261, 18.344], [-2.962, 4.263, 19.62], [-4.777, 7.746, 19.635], [-0.52, 5.424, 19.641], [-2.353, 8.904, 19.635], [1.919, 6.58, 19.628], [-2.652, 6.584, 20.992], [1.605, 4.257, 20.986], [-0.225, 7.758, 20.976], [-5.081, 5.421, 20.987], [-0.829, 3.09, 20.976]]}}], "notes_on_the_results": {"known_limit": "This design's search didn't favour stoichiometric faces.", "notes": ["in cell 1 one or more of the contact's atoms have at least four O neighbours, as in their oxide, which the mixed layer's thickness can miss; the barrier is that of this reacted interface", "in cell 1 the two interfaces together hold much more O than the semiconductor's formula gives, as the search could add and remove atoms; a real contact with less O to draw on could have another barrier", "the chemical potentials given are in the middle of the range that the two crystals allow; the search could add or remove atoms at those, as if from a reservoir, and the interface energy includes what that gained; had the two crystals been their only source, with pure elements left over, the same cells would give about 3.1 J/m², or less if those elements reacted in turn", "the valence edge is the highest level on the k-mesh, without spin–orbit coupling, so the gap and the hole barrier may be a little over this method's converged values"]}, "run_times": ["structure search with the learned potential PET-MAD, 4 runs (97 to 170 atoms): 517 to 889 s each on 16 vCPUs (AMD EPYC).", "r²SCAN relaxation, 2 runs (115 to 170 atoms): 102 to 281 s each on 16 vCPUs (AMD EPYC).", "r²SCAN single point (115 atoms): 414 s on 16 vCPUs (AMD EPYC).", "r²SCAN single point (170 atoms): 191 s on 16 vCPUs (AMD EPYC)."]}